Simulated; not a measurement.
{"formula": "Na2Cr2TiTe6", "space_group": "C2/m", "property": "relaxed structure and formation energy", "method": {"name": "r²SCAN+rVV10", "program": "dft"}, "notes": ["A learned potential took the relaxation's first steps, and DFT finished it. No distortion of lower symmetry was looked for, except any that an order of spins or orbitals brings, so the crystal may be unstable against one.", "The values with spin–orbit coupling rest on a further run, with no atom moved and the spins started along c. All the others leave it out.", "The hull is built from a list of measured and predicted phases of these elements, in the same method. Most of those were relaxed by a learned potential and then loosely by DFT, which in a few left the potential's cell as it was.", "In our tests the cohesive energies of 22 transition metals missed by 0.4 eV per atom on average, and a compound carries its elements' errors in proportion.", "A label such as Te1 counts that element's sites, in the structure's order.", "Our list of phases has no other structure of this formula, so none was compared.", "r²SCAN+rVV10 can give a metal moments that are too large, or that the real one lacks, and can choose the wrong order."], "caution": "Some of these results are doubtful; see the notes after them.", "values": {"formation_energy_eV_per_atom": -0.741, "energy_above_hull_meV_per_atom": 34, "cohesive_energy_eV_per_atom": 3.44, "band_gap_eV": 0.0, "states_at_fermi_level_per_eV_per_atom": 0.11, "unenhanced_sommerfeld_coefficient_mJ_per_K2_per_mol_of_atoms": 0.26, "density_g_per_cm3": 5.25, "volume_Å3_per_atom": 27.71, "magnetic_order": "ferromagnetic", "kind_of_order_is_decided_in_this_method": false, "net_moment_μB_per_formula_unit": 6.0, "formation_energy_with_spin_orbit_eV_per_atom": -0.736, "band_gap_with_spin_orbit_eV": 0.0, "states_at_fermi_level_with_spin_orbit_per_eV_per_atom": 0.16, "dimensions_of_bonding": 3, "is_polar": false, "nearest_neighbours_Å": {"Cr–Te": 2.75, "Ti–Te": 2.78, "Na–Te": 3.17}, "neighbours": {"Na": "6 Te (4 at 3.17 and 2 at 3.18 Å) [NaTe₆ octahedron, angles 77 to 104°]", "Cr": "6 Te (2 at 2.75 and 4 at 2.76 Å) [CrTe₆ octahedron]", "Ti": "6 Te (4 at 2.78 and 2 at 2.80 Å) [TiTe₆ octahedron]", "Te1": "2 Cr at 2.76 Å, 1 Ti at 2.80 Å and 2 Na at 3.17 Å", "Te2": "2 Cr at 2.75 and 2.76 Å, 1 Ti at 2.78 Å and 2 Na at 3.17 and 3.18 Å"}, "shortest_distances_of_other_pairs_Å": {"Na–Na": 3.9, "Cr–Ti": 3.93, "Cr–Cr": 3.94}, "lowest_mixture_of_other_formulas": [{"formula": "NaCrTe2", "space_group": "P-3m1", "share_of_atoms": 0.727, "formation_energy_eV_per_atom": -0.754, "structure_is_from": "OQMD"}, {"formula": "TiTe2", "space_group": "P-3m1", "share_of_atoms": 0.273, "formation_energy_eV_per_atom": -0.83, "structure_is_from": "the Materials Project"}], "energy_above_that_mixture_meV_per_atom": 34}, "structure": {"cell": {"a": 6.862, "b": 11.856, "c": 7.83, "beta": 106.83}, "sites": [["Na", "4g", 0, 0.1646, 0], ["Cr", "4h", 0, 0.3317, 0.5], ["Ti", "2c", 0, 0, 0.5], ["Te", "4i", 0.2701, 0, 0.2925], ["Te", "8j", 0.239, 0.1675, 0.7082]], "relaxed_in": "r²SCAN+rVV10", "before_relaxation": {"source": "a calculated one from the Alexandria database", "space_group": "C2/m", "cell": {"a": 6.86, "b": 11.851, "c": 8.061, "beta": 106.32}, "sites": [["Na", "4g", 0, 0.1648, 0], ["Cr", "4h", 0, 0.332, 0.5], ["Ti", "2c", 0, 0, 0.5], ["Te", "4i", 0.2728, 0, 0.2978], ["Te", "8j", 0.2373, 0.1689, 0.7029]]}}, "notes_on_the_results": {"notes": ["The states at the Fermi level are averaged over about 0.1 eV. Its bands overlap so little that this average may be what gives it most of them, so they and the Sommerfeld coefficient are only rough.", "Through its 6 Te, Na shares edges with 3 Na, 4 Cr and 2 Ti, and corners with 4 Cr and 2 Ti. Through its 6 Te, Cr shares edges with 4 Na, 3 Cr and 3 Ti, and corners with 4 Na. Through its 6 Te, Ti shares edges with 4 Na and 6 Cr, and corners with 4 Na.", "The formation energy is relative to bcc Na, antiferromagnetic bcc Cr, ω-Ti (lower in r²SCAN+rVV10 than its usual form) and trigonal Te.", "The magnetic order is undecided, since the lowest states are too close to rank with confidence.", "It has no gap, as the valence and conduction bands overlap, by at least 0.07 eV.", "With spin–orbit coupling it has no gap, as the valence and conduction bands, of both spins together, overlap by at least 0.27 eV. Without it there is none, as they overlap by at least 0.07 eV. The two overlaps come from different k-points, so a change in them needn't all be the coupling's.", "Its bands, in r²SCAN+rVV10, touch or overlap only slightly, and that functional can close a real gap."], "on_the_method": {"known_error": "On compounds with a large volume per atom in our tests, it missed measured formation enthalpies by 0.06 eV per atom and volumes by 1.7% on average. Its competing phases and elements may have used any of our builds. Put on one zero, their energies agreed within 0.13 meV per atom in nine of ten, but about one magnetic run in fifty ended in another state."}}, "run_times": {"relaxation_and_ground_state": ["The learned potential PET-OMat, first guess at the structure, which DFT may not use (11 atoms): 9 s on 4 vCPUs (Intel Xeon).", "r²SCAN+rVV10 single point (11 atoms, 30 k-points, spin-polarised): 23 s on 4 vCPUs (Intel Xeon).", "r²SCAN+rVV10 single point, 16 runs (spin-polarised): from 7 s (11 atoms, 180 k-points, light settings) to 1.9 min (44 atoms, 48 k-points, light settings) on 16 vCPUs, summing to 9.3 min.", "r²SCAN+rVV10 relaxation (11 atoms, 180 k-points, spin-polarised, 5 steps): 39 s on 16 vCPUs (Intel Xeon).", "r²SCAN+rVV10 single point with band energies, 4 runs (11 atoms, 336 k-points, spin-polarised): from 35 s (bands at 20 k-points) to 78 s (bands at 226 k-points) on 16 vCPUs (Intel Xeon), summing to 3.6 min.", "r²SCAN+rVV10 single point with density of states (11 atoms, 63 k-points, 504-point k-mesh for the density of states, spin-polarised): 31 s on 16 vCPUs (Intel Xeon).", "r²SCAN+rVV10+SOC single point with density of states (11 atoms, 63 k-points, 504-point k-mesh for the density of states): 1.9 min on 16 vCPUs (Intel Xeon).", "r²SCAN+rVV10+SOC single point with band energies (11 atoms, 63 k-points, bands at 14 k-points): 17 s on 16 vCPUs (AMD EPYC).", "Together these used 4.4 vCPU-hours."]}}